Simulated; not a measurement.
{"formula": "Na3MoF7", "space_group": "Cm", "property": "magnetic ground state among collinear orders", "method": {"name": "r²SCAN+U (U = 2.7 eV on Mo)", "program": "dft", "known_error": "On oxides and halides with a U in our tests, it told rightly whether a magnet has a net moment or is an antiferromagnet in 158 of 184, missed measured ordered moments by 0.3 μB on average, and gave an order to 10 of 11 that really have none. Its competing phases and elements may have used any of our builds. Put on one zero, their energies agreed within 0.13 meV per atom in nine of ten, but about one magnetic run in fifty ended in another state."}, "notes": ["The moments are spins alone, and a site's is that within a sphere whose radius is about 0.4 of its atom's shortest bond. That holds only a third to three quarters of a 4d or 5d ion's spin.", "The gap in r²SCAN+U may be too narrow, but a U on Mo or W can also open a gap in a crystal that is really a metal."], "caution": "Some of these results are doubtful; see the notes after them.", "values": {"magnetic_order": "ferromagnetic", "kind_of_order_is_decided_in_this_method": false, "net_moment_μB_per_formula_unit": 2.0, "magnetisation_T": 0.16, "site_moments_μB": {"Mo": 1.15}, "list_of_orders": [{"order": "parallel spins", "energy_meV_per_magnetic_atom": 0}, {"order": "spins opposed in none of the Mo–Mo pairs at 5.40 Å and all at 6.04 Å", "energy_meV_per_magnetic_atom": 0.0}, {"order": "spins opposed in half of the Mo–Mo pairs at 5.40 Å and all at 6.04 Å", "energy_meV_per_magnetic_atom": 0.1}, {"order": "spins opposed in half of the Mo–Mo pairs at 5.40 Å and none at 6.04 Å", "energy_meV_per_magnetic_atom": 0.1}, {"order": "spins opposed in all of the Mo–Mo pairs at 5.40 Å and all at 6.04 Å", "energy_meV_per_magnetic_atom": 0.1}]}, "structure": {"cell": {"a": 7.458, "b": 7.805, "c": 6.036, "beta": 123.75}, "sites": [["Na", "2a", 0, 0, 0], ["Na", "4b", 0.0286, 0.2718, 0.5701], ["Mo", "2a", 0.4777, 0, 0.0345], ["F", "2a", 0.1522, 0, 0.7593], ["F", "2a", 0.3571, 0, 0.2683], ["F", "2a", 0.6567, 0, 0.877], ["F", "4b", 0.1805, 0.3347, 0.3142], ["F", "4b", 0.3985, 0.2299, 0.8438]], "relaxed_in": "r²SCAN+U (U = 2.7 eV on Mo)", "starting_structure": "a calculated one from the Alexandria database"}, "ground_state": {"method": "r²SCAN+U", "program": "dft", "energy_above_hull_meV_per_atom": 1}, "notes_on_the_results": {"notes": ["By their coarse meshes of k-points, the list's energies can be several meV off.", "The lowest orders that were compared lie within 1 meV per magnetic atom of each other, so in this method the crystal would order only below about 10 K, if at all, unless other pairs of spins couple more strongly.", "The magnetic order is undecided, since the lowest states are too close to rank with confidence. One of them has opposed spins and no net moment, and the values are for another.", "This is the lowest state found from seven collinear starts. The list's distances and energies, per Mo, are from rougher runs with fewer k-points, on the structure relaxed from parallel spins. With the full k-points, and relaxed only where that promised a gain, the best other state lies within 0.1 meV per Mo of it. The gap depends on the order: in r²SCAN+U and on the same k-points, another state, with opposed spins and no net moment, has a gap that is 0.07 eV wider. The list leaves out further states, from +0.1 up.", "The electrons with a U may settle in several states, and this is the lowest that a search found in this cell."]}}